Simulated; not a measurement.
{"material": "amorphous SiO₂/largely crystalline HfO₂ with an oxide layer of 75% Nb and 25% B", "family": "dipole layers between amorphous silica and largely crystalline hafnia", "design": {"dopant": "Nb", "codopant": "B", "share": 25}, "added_cations_1e14_per_cm2": {"B": 1.81, "Nb": 5.44}, "method": "Learned potentials made this structure. NEP89 quenched the two films, and PET-MAD relaxed them, and then, with every mass set to 25 u, melted the middle of the stack at 5000 K, held it at 3200 K for 4.5 ps, cooled it to 1400 K in 9 ps and then to 100 K, and relaxed it. r²SCAN at 500 eV (PAW, Γ point, dipole correction) then relaxed it for up to 12 steps, towards 0.12 eV/Å. Atoms tagged 0 stayed where the potentials put them, and those tagged 2 moved as one body. The undoped stacks' and crystalline oxides' values were calculated beforehand in the DFT code, with the same PAW files. A threshold shift is the vacuum step of a blank, which is the same stack with a layer of HfO₂, less this stack's.", "check_against_measurements": "This method missed its check: for six elements, differences between mean shifts were 0.32 V off, where 0.25 was allowed and predicting no change gives 0.44. That supports a large change's direction, and not its size. The other quantities are unchecked. No measured shift was compared for B. No measured shift was compared for Nb.", "limits": "There is no silicon channel, gate metal or fixed charge, and the layer was put at the interface by hand. The potentials have no explicit long-range electrostatics. PET-MAD's energies favour large dipoles more than r²SCAN's do, so it probably exaggerates differences between layers. The slab's free faces can set its gap. The melt's height is fixed by an assumed volume for each oxide, which the added thickness mostly repeats.", "note": "This is one small glass. Its step scatters from glass to glass by 0.6 to 1.2 V, depending on the layer, so only the mean of many is a prediction. A state's shares are as the DFT code divides it among the atoms, and another division would give other shares.", "zero_of_the_shifts": "The blank only adds HfO₂ to HfO₂, which should shift nothing, yet its vacuum step lies 0.26 ± 0.05 V from that of the stack with no layer, for an unknown cause. So the zero of these shifts is unsure by about that much, and those from the blank were mostly more negative than the measured ones. This layer's mean shift is negative from the blank and positive from the stack with no layer, so the calculation doesn't show which way it moves a threshold.", "threshold_shift_of_all_cells_V": {"mean": -0.247, "standard_error": 0.063, "cells": 122, "mean_from_the_stack_with_no_layer": 0.011}, "r2SCAN": {"vacuum_step_hafnia_less_silica_eV": -0.449, "slab_gap_eV": 2.935, "highest_filled_state_shares": {"Si": 0.0, "O": 0.95, "Hf": 0.05, "B": 0.0, "Nb": 0.0}, "lowest_empty_state_shares": {"Si": 0.01, "O": 0.32, "Hf": 0.03, "B": 0.0, "Nb": 0.64}, "threshold_shift_V": -1.077, "largest_force_left_eV_per_angstrom": 0.119, "dopants": {"B": {"effective_coordination_number": 3.48, "oxygen_bond_angstrom": 1.423, "share_of_its_oxygens_on_Si": 0.0, "share_of_its_oxygens_on_Hf": 0.57}, "Nb": {"effective_coordination_number": 4.8, "oxygen_bond_angstrom": 1.927, "share_of_its_oxygens_on_Si": 0.31, "share_of_its_oxygens_on_Hf": 0.46}}, "Si_O_Si_bridges": 44, "oxygens_on_one_Si": 8, "O_O_bonds": 0}, "structure_from_the_learned_potentials": {"cell_angstrom": [10.5, 10.5, 30.0], "elements": "Si Si O O Si O Si O Si Si O O O O O O Si O O Si O O Si O O O O O Si O O O O Si O O Si Si O O Si O Si Si O O Si Si O O O O O O Si O O O O O O O Si O O Si O Si Si O O Si O O O Hf Hf O Hf Hf O Hf Hf O O O O O O Hf O O O O O O O O O Hf Hf O O O Hf Hf O O O Hf O O O O Hf O Hf O O Hf Hf O Hf Hf Hf Hf O O O O O Hf O Hf O O O O O Hf O O O Hf O O O B O O O O O Nb O O O O B Nb O O O O O Nb Nb Nb Nb O", "tags": "10101111000111100010000110110000000110011110001110101001110001100001000111221222111212212211122122212112111212222121112212112121112222112121112211111111111111111111111111", "positions_angstrom": [[0.877, 3.582, 12.416], [3.743, 7.962, 6.481], [0.719, 0.599, 10.764], [6.683, 7.696, 8.376], [9.845, 6.291, 12.368], [4.82, 8.606, 12.11], [7.286, 10.322, 11.982], [2.706, 5.613, 9.528], [7.82, 4.75, 7.534], [2.595, 2.684, 7.81], [5.491, 1.182, 6.647], [3.931, 0.288, 13.514], [6.13, 6.792, 13.47], [6.442, 0.668, 13.07], [6.547, 10.083, 10.547], [7.615, 5.301, 9.052], [2.109, 6.927, 8.79], [10.08, 1.79, 8.646], [6.283, 6.81, 10.81], [6.416, 6.373, 9.26], [4.412, 10.348, 8.609], [3.906, 3.559, 8.129], [4.159, 0.345, 7.073], [0.159, 10.198, 13.203], [7.426, 8.75, 12.416], [9.396, 4.462, 7.37], [4.02, 5.22, 13.265], [4.924, 2.776, 12.881], [6.806, 7.455, 6.764], [1.114, 6.364, 7.658], [6.284, 1.548, 9.144], [2.072, 2.208, 9.246], [2.573, 7.153, 5.628], [4.028, 4.717, 9.25], [5.128, 5.672, 8.597], [0.175, 3.011, 11.051], [10.101, 7.912, 9.896], [6.64, 1.864, 7.578], [7.368, 5.939, 6.508], [2.461, 3.406, 12.21], [10.111, 10.411, 11.701], [0.411, 5.108, 12.444], [3.829, 9.903, 12.153], [9.496, 8.738, 6.836], [3.752, 9.564, 6.181], [1.523, 3.654, 7.137], [5.121, 1.389, 13.681], [0.616, 1.943, 9.897], [4.475, 4.198, 10.73], [0.493, 5.216, 5.441], [9.545, 6.638, 10.796], [6.892, 3.44, 7.301], [0.556, 3.028, 13.938], [9.544, 8.254, 8.397], [1.056, 6.641, 6.066], [1.223, 7.785, 9.812], [9.716, 9.098, 10.878], [8.671, 0.645, 11.85], [3.296, 7.754, 8.045], [2.926, 1.389, 6.92], [8.011, 1.134, 7.181], [6.903, 0.146, 16.444], [3.984, 3.925, 12.263], [10.473, 7.84, 5.884], [5.292, 7.533, 6.148], [9.605, 1.288, 7.152], [10.063, 10.273, 6.771], [5.352, 0.388, 9.811], [0.107, 3.94, 6.433], [7.954, 8.522, 6.294], [10.096, 2.412, 6.044], [6.188, 7.737, 12.127], [0.556, 2.297, 20.904], [0.256, 8.7, 18.282], [1.912, 4.064, 22.742], [8.632, 0.563, 24.124], [5.144, 4.05, 20.089], [4.63, 7.569, 22.549], [3.385, 0.565, 24.134], [6.046, 2.315, 23.024], [8.55, 0.09, 19.642], [7.248, 9.097, 19.339], [2.333, 6.017, 17.927], [9.883, 4.067, 22.538], [1.6, 3.965, 18.851], [9.882, 0.566, 22.542], [4.681, 2.318, 24.5], [5.85, 9.23, 20.931], [4.631, 0.569, 22.546], [0.799, 5.815, 23.024], [7.221, 5.351, 16.387], [8.465, 7.725, 20.126], [0.514, 5.821, 20.939], [9.88, 7.566, 22.539], [1.911, 7.567, 22.744], [5.585, 7.689, 18.805], [9.929, 2.318, 24.498], [7.489, 9.316, 24.548], [7.489, 5.811, 24.553], [10.28, 0.496, 20.361], [6.046, 9.315, 23.026], [1.151, 5.464, 16.284], [5.368, 5.866, 20.951], [2.239, 2.315, 24.559], [10.356, 7.507, 20.088], [2.252, 2.156, 18.14], [4.025, 5.65, 16.208], [2.24, 9.316, 24.558], [0.592, 9.256, 20.888], [3.384, 7.565, 24.136], [7.161, 0.565, 22.732], [4.631, 4.073, 22.548], [1.911, 0.565, 22.746], [2.443, 7.334, 19.641], [0.798, 2.315, 23.027], [5.858, 2.682, 17.742], [7.885, 3.721, 17.565], [9.253, 0.064, 16.319], [9.93, 9.311, 24.498], [8.635, 7.562, 24.125], [0.056, 4.061, 20.123], [7.488, 2.313, 24.547], [4.754, 0.7, 20.401], [4.383, 7.634, 20.453], [0.798, 9.314, 23.027], [2.302, 9.262, 18.454], [7.161, 4.065, 22.734], [9.684, 4.416, 16.702], [5.95, 2.339, 20.895], [3.493, 0.498, 17.478], [7.158, 7.563, 22.74], [3.384, 4.065, 24.135], [9.93, 5.812, 24.495], [8.634, 4.062, 24.123], [0.847, 8.978, 15.556], [8.96, 3.488, 19.206], [4.681, 5.816, 24.51], [6.569, 4.798, 18.824], [2.238, 5.816, 24.555], [5.611, 6.117, 17.544], [8.16, 2.16, 16.386], [4.052, 5.261, 18.72], [4.683, 9.318, 24.504], [6.044, 5.813, 23.031], [3.725, 2.321, 19.638], [5.867, 7.32, 15.773], [5.135, 1.7, 15.251], [10.298, 5.718, 16.916], [5.833, 0.169, 18.803], [2.367, 9.272, 12.212], [8.057, 8.454, 17.608], [2.6, 3.204, 16.351], [3.039, 7.752, 14.319], [7.732, 6.775, 14.979], [8.604, 6.029, 13.389], [0.467, 2.106, 16.944], [8.37, 8.427, 14.97], [4.223, 0.485, 10.991], [8.111, 0.816, 16.361], [1.299, 8.762, 13.776], [0.113, 6.074, 18.347], [0.218, 7.473, 13.097], [1.253, 0.576, 18.928], [2.831, 7.821, 17.224], [9.555, 6.732, 16.18], [9.615, 8.754, 16.666], [0.834, 3.455, 15.821], [5.358, 1.088, 17.055], [4.369, 6.561, 14.602], [3.481, 9.598, 20.053]]}, "structure_after_r2SCAN": {"cell_angstrom": [10.5, 10.5, 30.0], "elements": "Si Si O O Si O Si O Si Si O O O O O O Si O O Si O O Si O O O O O Si O O O O Si O O Si Si O O Si O Si Si O O Si Si O O O O O O Si O O O O O O O Si O O Si O Si Si O O Si O O O Hf Hf O Hf Hf O Hf Hf O O O O O O Hf O O O O O O O O O Hf Hf O O O Hf Hf O O O Hf O O O O Hf O Hf O O Hf Hf O Hf Hf Hf Hf O O O O O Hf O Hf O O O O O Hf O O O Hf O O O B O O O O O Nb O O O O B Nb O O O O O Nb Nb Nb Nb O", "tags": "10101111000111100010000110110000000110011110001110101001110001100001000111221222111212212211122122212112111212222121112212112121112222112121112211111111111111111111111111", "positions_angstrom": [[0.899, 3.51, 12.333], [3.743, 7.962, 6.481], [0.732, 0.557, 10.726], [6.683, 7.696, 8.376], [9.91, 6.202, 12.278], [4.838, 8.612, 12.107], [7.317, 10.301, 11.914], [2.704, 5.611, 9.527], [7.82, 4.75, 7.534], [2.595, 2.684, 7.81], [5.491, 1.182, 6.647], [3.991, 0.293, 13.521], [6.146, 6.704, 13.355], [6.485, 0.661, 12.99], [6.568, 10.041, 10.485], [7.615, 5.301, 9.052], [2.109, 6.927, 8.79], [10.08, 1.79, 8.646], [6.271, 6.821, 10.784], [6.416, 6.373, 9.26], [4.412, 10.348, 8.609], [3.906, 3.559, 8.129], [4.159, 0.345, 7.073], [0.162, 10.139, 13.171], [7.445, 8.737, 12.373], [9.396, 4.462, 7.37], [3.987, 5.183, 13.135], [4.962, 2.75, 12.806], [6.806, 7.455, 6.764], [1.114, 6.364, 7.658], [6.284, 1.548, 9.144], [2.072, 2.208, 9.246], [2.573, 7.153, 5.628], [4.028, 4.717, 9.25], [5.128, 5.672, 8.597], [0.154, 2.991, 10.983], [10.119, 7.886, 9.877], [6.64, 1.864, 7.578], [7.368, 5.939, 6.508], [2.48, 3.295, 12.125], [10.127, 10.371, 11.672], [0.52, 5.06, 12.382], [3.856, 9.915, 12.158], [9.496, 8.738, 6.836], [3.752, 9.564, 6.181], [1.523, 3.654, 7.137], [5.192, 1.393, 13.637], [0.622, 1.908, 9.878], [4.506, 4.156, 10.684], [0.493, 5.216, 5.441], [9.601, 6.565, 10.71], [6.892, 3.44, 7.301], [0.512, 2.855, 13.773], [9.544, 8.254, 8.397], [1.056, 6.641, 6.066], [1.244, 7.813, 9.797], [9.715, 9.048, 10.874], [8.696, 0.626, 11.767], [3.296, 7.754, 8.045], [2.926, 1.389, 6.92], [8.011, 1.134, 7.181], [6.83, -0.2, 16.115], [3.986, 3.858, 12.192], [10.473, 7.84, 5.884], [5.292, 7.533, 6.148], [9.605, 1.288, 7.152], [10.063, 10.273, 6.771], [5.366, 0.378, 9.802], [0.107, 3.94, 6.433], [7.954, 8.522, 6.294], [10.096, 2.412, 6.044], [6.198, 7.741, 12.095], [0.673, 1.992, 20.628], [0.27, 8.382, 18.097], [2.036, 3.76, 22.479], [8.756, 0.259, 23.861], [5.268, 3.719, 19.779], [4.754, 7.265, 22.286], [3.509, 0.262, 23.871], [6.17, 2.011, 22.76], [8.664, -0.224, 19.421], [7.332, 8.81, 19.139], [2.397, 5.7, 17.708], [10.006, 3.764, 22.275], [1.686, 3.692, 18.614], [10.005, 0.262, 22.279], [4.805, 2.015, 24.237], [5.933, 8.926, 20.683], [4.755, 0.265, 22.283], [0.922, 5.512, 22.761], [7.269, 5.102, 16.144], [8.522, 7.406, 19.884], [0.63, 5.517, 20.692], [10.004, 7.263, 22.276], [2.035, 7.264, 22.481], [5.656, 7.433, 18.579], [10.053, 2.014, 24.235], [7.613, 9.012, 24.285], [7.612, 5.507, 24.29], [10.398, 0.194, 20.102], [6.17, 9.012, 22.763], [1.183, 5.209, 16.07], [5.456, 5.554, 20.685], [2.362, 2.012, 24.296], [10.414, 7.202, 19.892], [2.336, 1.878, 17.903], [4.064, 5.416, 15.995], [2.363, 9.012, 24.295], [0.725, 8.961, 20.62], [3.507, 7.262, 23.872], [7.284, 0.261, 22.469], [4.755, 3.769, 22.285], [2.035, 0.262, 22.482], [2.487, 7.041, 19.395], [0.922, 2.011, 22.764], [5.848, 2.585, 17.785], [7.935, 3.501, 17.412], [9.22, -0.198, 16.147], [10.054, 9.008, 24.235], [8.759, 7.258, 23.862], [0.142, 3.766, 19.904], [7.612, 2.009, 24.284], [4.824, 0.42, 20.166], [4.475, 7.314, 20.216], [0.921, 9.011, 22.764], [2.326, 8.904, 18.267], [7.285, 3.762, 22.47], [9.712, 4.161, 16.501], [6.049, 2.03, 20.639], [3.692, 0.375, 17.204], [7.282, 7.26, 22.477], [3.507, 3.761, 23.872], [10.054, 5.509, 24.232], [8.758, 3.759, 23.86], [0.919, 8.888, 15.488], [9.022, 3.217, 19.019], [4.804, 5.512, 24.247], [6.72, 4.663, 18.625], [2.362, 5.512, 24.292], [5.679, 5.87, 17.334], [7.998, 1.815, 16.373], [4.137, 4.987, 18.487], [4.806, 9.014, 24.241], [6.168, 5.509, 22.768], [3.753, 2.018, 19.46], [5.906, 7.128, 15.643], [5.304, 1.765, 15.182], [10.344, 5.468, 16.715], [5.995, -0.034, 18.591], [2.388, 9.303, 12.173], [8.06, 8.181, 17.376], [2.633, 2.97, 16.14], [3.048, 7.676, 14.186], [7.75, 6.551, 14.804], [8.624, 5.852, 13.208], [0.492, 1.852, 16.774], [8.437, 8.183, 14.773], [4.262, 0.489, 10.992], [8.034, 0.471, 16.176], [1.326, 8.698, 13.704], [0.163, 5.781, 18.14], [0.225, 7.417, 13.002], [1.361, 0.255, 18.641], [2.897, 7.532, 16.992], [9.61, 6.494, 15.992], [9.64, 8.492, 16.489], [0.854, 3.21, 15.656], [5.504, 0.963, 16.922], [4.37, 6.471, 14.488], [3.604, 9.295, 19.758]]}, "run_times": ["melt and quench of 2 cells with the learned potential PET-MAD, 64 runs (170 atoms): 2,084 to 5,626 s each on 4 vCPUs (AMD EPYC, Intel Xeon).", "r²SCAN relaxation, 126 runs (170 atoms): 123 to 1,141 s each on 16 vCPUs (AMD EPYC, Intel Xeon).", "HSE06 single point, 4 runs (170 atoms): 560 to 1,243 s each on 16 vCPUs (Intel Xeon)."]}